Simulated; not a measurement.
{"material": "amorphous Sn₄₀In₃₃Ge₂₇ oxide", "family": "amorphous oxide semiconductors", "design": {"base": "Sn", "second": "In", "second_percent": 33, "third": "Ge", "third_percent": 27, "fourth": null, "fourth_percent": 0}, "nominal_atomic_percent": {"Ge": 9.52, "In": 11.64, "O": 64.73, "Sn": 14.11}, "method": "One cell of this glass, which learned potentials quenched from the melt and DFT then relaxed. One cell's values scatter about the glass's. Springs kept the hot anions from pairing. So fast a quench leaves more disorder than a real glass has, and the composition may really crystallise or unmix. VASP then calculated the cells in r²SCAN+rVV10 at one k-point, without spin. A cell counts as relaxed if no force is over 0.15 eV/Å. A learned potential proposes how the ions follow a strain or a field, and directions in which it slides are pinned. That can leave one cell's modulus a fifth too high. The moduli are Voigt's averages, an upper bound. Neighbours are counted within 1.32 times the cation's usual distance to its three nearest anions, and their means are over the cations. The mean bond length averages each kind of bond's median. The formation energy is from the elements' crystals and molecules, whose runs had their own cutoff and k-meshes, with no correction. The electrons' responses are plain r²SCAN's. ε∞ is from our DFT code, by perturbation theory on a 3×3×3 mesh, with the cells as VASP had relaxed them. The ions' part of κ is VASP's, with Born charges from a finite field at one k-point. The spectrum is VASP's, of independent electrons on a 3×3×3 mesh, with the empty bands raised by HSE06's shift. Tauc's line is fitted where α is 30,000 to 200,000 per cm, and no gap is given where it ends well below the cells' lowest transitions. The index is at 633 nm, from our DFT code's ε∞, with that spectrum's dispersion.", "check_against_measurements": {"summary": "Against measurements on dense films and bulk glasses of oxides and oxynitrides, this method's mean error, and its root-mean-square error in a change, were: density 1% low and 5% (45 cases); Young's modulus 18% low and 21% (29 cases); index 1% high and 3% (34 cases); dielectric constant κ 3% low and 37% (76 cases); Tauc gap 13% low and 23% (31 cases, and 1 with no value). Over amorphous materials of all sorts, they were 1% high and 2% for 50 bond lengths, and 1% high and 13% for 53 coordination numbers. No formation energy or thermal conductivity was compared. Those cases had ε∞ from VASP's finite field at one k-point, so the index and κ with our DFT code's ε∞ haven't been compared with measurements.", "properties": {"density": {"bar": "met", "least_change_taken_as_resolved": "12%"}, "Young's modulus": {"bar": "missed, with an error in a change of 21% (23% among films), against a bar of 11% and 64% for predicting no change", "least_change_taken_as_resolved": "26%"}, "refractive index": {"bar": "missed, with an error in a change of 4.1% among films, against a bar of 3.5% and 19% for predicting no change", "least_change_taken_as_resolved": "7%"}, "dielectric constant κ": {"bar": "missed, with an error in a change of 37% (45% among films), against a bar of 15% and 90% for predicting no change", "least_change_taken_as_resolved": "57%"}, "mean bond length": {"bar": "missed, with an error in a change of 2.7% among films, against a bar of 2% and 22% for predicting no change", "least_change_taken_as_resolved": "4%"}, "mean coordination number": {"bar": "missed, with an error in a change of 13% (15% among films), against a bar of 10% and 69% for predicting no change", "least_change_taken_as_resolved": "17%"}}}, "atoms_in_the_cell": {"Ge": 10, "In": 12, "O": 66, "Sn": 14}, "density_g_per_cm3": 6.302, "youngs_modulus_gpa": 117.866, "mean_coordination": 5.583, "mean_bond_length_angstrom": 2.045, "formation_energy_ev_per_atom": -1.757, "static_dielectric_constant": 16.526, "refractive_index": 2.089, "bulk_modulus_gpa": 115.836, "shear_modulus_gpa": 44.297, "electronic_dielectric_constant": 4.162, "hse06_gap_between_levels_at_gamma_ev": 2.413, "failures": [], "structure_from_the_learned_potential": {"cubic_cell_side_angstrom": 10.852, "positions_angstrom": {"Ge": [[4.794, 6.485, 8.542], [1.332, 7.234, 9.182], [3.962, 3.725, 10.351], [1.181, 5.538, 4.67], [4.149, 0.349, 1.883], [7.854, 0.198, 8.607], [9.671, 2.692, 7.396], [6.78, 9.536, 6.208], [8.73, 7.289, 4.42], [7.853, 7.9, 1.301]], "In": [[0.391, 4.327, 10.361], [7.107, 10.243, 2.658], [5.861, 6.474, 5.442], [9.07, 4.116, 4.275], [9.879, 1.863, 1.648], [0.314, 1.35, 5.004], [2.091, 3.278, 2.491], [4.646, 1.046, 8.401], [7.739, 7.679, 8.967], [4.616, 5.686, 2.111], [1.913, 1.006, 10.824], [3.012, 8.149, 3.392]], "O": [[2.287, 3.997, 9.453], [4.011, 7.615, 1.486], [7.717, 6.683, 0.09], [2.43, 4.636, 5.607], [1.496, 7.218, 4.816], [1.427, 8.551, 7.514], [10.661, 2.785, 3.441], [3.149, 7.147, 9.409], [9.596, 6.852, 8.846], [6.79, 9.229, 0.868], [9.877, 6.146, 3.391], [3.562, 2.889, 7.197], [10.682, 10.439, 6.573], [9.769, 4.974, 0.895], [8.998, 0.144, 2.494], [0.824, 8.751, 9.927], [9.756, 8.77, 4.074], [7.852, 5.753, 4.823], [3.23, 0.268, 7.015], [5.778, 0.995, 2.015], [4.224, 7.146, 6.99], [0.288, 0.195, 1.038], [6.66, 5.053, 2.134], [0.788, 2.775, 0.791], [2.931, 1.549, 1.81], [10.594, 3.974, 8.414], [0.767, 10.47, 3.986], [6.513, 6.223, 7.724], [2.503, 1.94, 4.558], [9.814, 7.359, 6.037], [5.605, 7.392, 9.821], [5.616, 3.577, 0.352], [3.528, 10.273, 0.562], [4.394, 6.661, 3.965], [6.422, 0.611, 9.453], [2.608, 9.297, 5.258], [8.047, 2.831, 1.302], [9.617, 8.209, 1.235], [5.115, 1.623, 4.978], [6.734, 9.101, 7.949], [4.385, 3.711, 3.26], [7.341, 2.852, 3.933], [4.073, 10.131, 3.273], [5.023, 9.645, 5.952], [1.143, 5.96, 7.873], [0.993, 6.281, 10.747], [9.07, 1.578, 8.595], [1.097, 0.825, 9.017], [1.174, 8.194, 2.26], [3.78, 1.968, 10.064], [8.589, 4.195, 6.925], [1.489, 5.236, 2.948], [9.023, 9.81, 9.153], [7.293, 8.036, 5.485], [7.744, 0.112, 6.808], [3.247, 4.515, 0.943], [9.144, 2.11, 5.693], [4.056, 9.707, 8.965], [7.516, 7.864, 3.014], [4.797, 4.723, 8.972], [5.547, 4.493, 5.996], [7.008, 10.615, 4.626], [7.82, 4.263, 9.382], [10.71, 4.806, 5.575], [6.376, 2.281, 7.297], [0.538, 2.417, 6.775]], "Sn": [[1.826, 3.815, 7.524], [6.646, 4.186, 7.796], [0.125, 10.07, 8.565], [0.034, 6.58, 1.676], [9.965, 5.767, 7.281], [0.439, 8.854, 5.508], [4.054, 3.346, 5.288], [3.426, 9.035, 7.19], [7.756, 4.655, 0.411], [4.191, 8.565, 10.604], [10.597, 9.704, 2.388], [7.136, 1.603, 5.501], [3.637, 0.237, 5.048], [6.171, 3.004, 2.271]]}}, "structure_relaxed_by_dft": {"cubic_cell_side_angstrom": 10.831, "positions_angstrom": {"Ge": [[4.778, 6.47, 8.526], [1.347, 7.236, 9.146], [3.946, 3.721, 10.338], [1.197, 5.526, 4.661], [4.14, 0.364, 1.883], [7.824, 0.185, 8.619], [9.659, 2.672, 7.39], [6.775, 9.532, 6.203], [8.707, 7.285, 4.414], [7.797, 7.881, 1.294]], "In": [[0.398, 4.32, 10.34], [7.051, 10.206, 2.664], [5.846, 6.471, 5.436], [9.057, 4.132, 4.217], [9.844, 1.843, 1.617], [0.305, 1.35, 4.99], [2.032, 3.258, 2.494], [4.642, 1.054, 8.397], [7.736, 7.659, 8.939], [4.587, 5.663, 2.121], [1.911, 0.993, 10.799], [3.004, 8.143, 3.372]], "O": [[2.292, 3.989, 9.436], [3.981, 7.581, 1.476], [7.723, 6.659, 0.079], [2.438, 4.618, 5.595], [1.502, 7.21, 4.798], [1.438, 8.51, 7.511], [10.644, 2.778, 3.407], [3.167, 7.147, 9.395], [9.605, 6.854, 8.81], [6.66, 9.174, 0.867], [9.832, 6.15, 3.355], [3.57, 2.872, 7.191], [10.657, 10.401, 6.574], [9.744, 4.959, 0.889], [8.939, 0.129, 2.446], [0.831, 8.749, 9.921], [9.736, 8.767, 4.07], [7.828, 5.741, 4.813], [3.227, 0.274, 7.011], [5.768, 1.013, 2.01], [4.218, 7.132, 6.965], [0.269, 0.176, 1.0], [6.658, 5.066, 2.133], [0.771, 2.753, 0.772], [2.895, 1.537, 1.831], [10.568, 3.959, 8.407], [0.762, 10.463, 3.962], [6.514, 6.216, 7.703], [2.499, 1.935, 4.556], [9.816, 7.335, 6.017], [5.622, 7.366, 9.801], [5.601, 3.595, 0.364], [3.518, 10.245, 0.575], [4.381, 6.661, 3.962], [6.407, 0.643, 9.477], [2.59, 9.287, 5.247], [8.029, 2.827, 1.305], [9.564, 8.208, 1.226], [5.116, 1.609, 4.968], [6.728, 9.105, 7.955], [4.393, 3.704, 3.263], [7.336, 2.859, 3.932], [4.101, 10.109, 3.271], [5.016, 9.621, 5.941], [1.161, 5.935, 7.834], [0.993, 6.277, 10.709], [9.084, 1.543, 8.597], [1.111, 0.833, 8.981], [1.16, 8.182, 2.246], [3.777, 1.954, 10.071], [8.571, 4.178, 6.904], [1.483, 5.23, 2.932], [8.994, 9.77, 9.171], [7.297, 8.024, 5.499], [7.735, 0.126, 6.815], [3.214, 4.494, 0.957], [9.137, 2.087, 5.68], [4.066, 9.697, 8.956], [7.478, 7.875, 3.015], [4.794, 4.707, 8.95], [5.54, 4.485, 5.979], [7.016, 10.599, 4.625], [7.81, 4.234, 9.359], [10.684, 4.789, 5.537], [6.364, 2.274, 7.285], [0.55, 2.413, 6.755]], "Sn": [[1.837, 3.801, 7.51], [6.635, 4.181, 7.772], [0.109, 10.063, 8.571], [0.019, 6.58, 1.646], [9.956, 5.74, 7.259], [0.442, 8.834, 5.496], [4.057, 3.332, 5.28], [3.422, 9.022, 7.186], [7.734, 4.638, 0.404], [4.257, 8.567, 10.602], [10.559, 9.689, 2.374], [7.134, 1.605, 5.495], [3.628, 0.237, 5.044], [6.162, 3.012, 2.28]]}}, "run_times": ["r²SCAN response to a field in our DFT code, 4 runs (99 to 102 atoms): 25 to 33 s each on one H100."]}